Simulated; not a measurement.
{"formula": "W3MoTe2Se2S4", "space_group": "P3m1", "property": "plasma frequency and Fermi velocity", "method": {"name": "r²SCAN+rVV10", "program": "The DFT code and BoltzTraP2 26.3.1", "known_error": "In our tests on 28 metals, its plasma frequencies missed the measured ones by 13% in the median and were mostly too high, most of all in the magnets Fe and FeSn, at 1.7 and 2.6 times the measured."}, "notes": ["BoltzTraP2 interpolated the bands from 305 irreducible k-points. The sums over the Fermi surface are at 300 K, without spin–orbit coupling. The plasma frequency is Drude's, unscreened. All electrons are taken to have one mean free path λ, which isn't calculated. Correlations that make electrons heavier are left out."], "caution": "Some of these results are doubtful; see the notes after them.", "structure": {"cell": {"a": 3.287, "c": 26.172}, "sites": [["W", "1a", 0, 0, 0], ["W", "1a", 0, 0, 0.4989], ["W", "1b", "1/3", "2/3", 0.7422], ["Mo", "1b", "1/3", "2/3", 0.2565], ["Te", "1b", "1/3", "2/3", 0.0729], ["Te", "1b", "1/3", "2/3", 0.9272], ["Se", "1b", "1/3", "2/3", 0.4351], ["Se", "1b", "1/3", "2/3", 0.5627], ["S", "1a", 0, 0, 0.1983], ["S", "1a", 0, 0, 0.3145], ["S", "1a", 0, 0, 0.6839], ["S", "1a", 0, 0, 0.8005]], "relaxed_in": "r²SCAN+rVV10", "starting_structure": "a calculated one from the Alexandria database"}, "values": {"plasma_frequency_eV": 0.54, "rms_fermi_velocity_1e5_m_per_s": 1.89, "resistivity_times_mean_free_path_1e-16_ohm_m2": 358, "lowest_plasma_frequency_eV": 0.0, "highest_plasma_frequency_eV": 0.66, "resistivity_times_mean_free_path_along_best_axis_1e-16_ohm_m2": 239, "resistivity_times_mean_free_path_along_worst_axis_1e-16_ohm_m2": null}, "ground_state": {"method": "r²SCAN+rVV10", "program": "dft", "energy_above_hull_meV_per_atom": 94, "magnetic_order": "none"}, "notes_on_the_results": {"notes": ["The plasma frequency is 0.66 eV in the ab plane and 0.00 along c, with a root mean square of 0.54. On their own k-mesh, these sums have 0.063 states per eV and atom at the Fermi level.", "The resistivity times λ is 239 × 10⁻¹⁶ Ω m² in the ab plane and over 100000 along c, with a harmonic mean of 358. A product of over 999 isn't given as a value, since it is only rough, and the k-mesh's noise can make it far too low.", "A plasma frequency under 0.2 eV may be mostly the k-mesh's noise.", "In this method it has few carriers, whose number rests on a slight overlap of the bands, so these figures are only rough.", "The remaining notes are on the crystal's structure and ground state.", "Another structure of this formula, one from the Materials Project in space group P3m1 too but with its atoms arranged differently, lies 35 meV per atom below the crystal.", "The ground state's bands, in r²SCAN+rVV10, touch or overlap only slightly, and that functional can close a real gap."]}, "run_times": {"this_property": ["r²SCAN+rVV10 single point with band energies, 5 runs (12 atoms, 225 k-points): from 13 s (bands at 48 k-points) to 40 s (bands at 320 k-points) on 16 vCPUs (AMD EPYC), summing to 2.2 min.", "BoltzTraP2, band interpolation and Boltzmann transport, 3 runs (12 atoms, 5 bands): from 2 s (48 irreducible k-points) to 3 s (305 irreducible k-points) on 4 vCPUs (Intel Xeon), summing to 7 s.", "Together these used 35 vCPU-minutes."]}}